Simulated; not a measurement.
{"formula": "HfTaCo", "space_group": "Fmmm", "property": "optical response and colour of a metal", "method": {"name": "r²SCAN", "program": "dft", "known_error": "In our tests on 21 metals, its reflectance near 633 nm missed the measured one by 4 percentage points in the median, but by 19 to 28 in copper, TiN and AuAl₂, and in an earlier test by 38 in VN."}, "notes": ["The spectrum is that of independent particles, without local fields or spin–orbit coupling. The free electrons' damping isn't calculated, but taken as 0.1 eV. The transitions between bands are smeared by 0.1 eV, and their lifetimes, which would smooth peaks and dips, are left out.", "A reflectance is a flat surface's at normal incidence, and the colour is that of its mirror reflection in daylight. They and ε are means over polarisations. The film is free-standing and has that mean ε, and the sunlight is AM1.5G. The sphere is far smaller than the wavelength, and a value for a range is a mean over photon energy.", "The lowest plasmon is taken as the first energy at which ε₁ rises through zero with an ε₂ under 2, or under 5 if that zero is sharp. The strongest peak of energy loss can lie far higher. Over 8 eV ε₁ often grazes zero, so the plasmon can be many eV wide, and another zero could have counted. Its energy hasn't been tested against measurement.", "The remaining notes are on the crystal's structure and ground state.", "r²SCAN puts the magnetic metals Cr, Fe and Co too low in energy beside many of their compounds, so one that has been made can seem unstable, most of all where that element is among its competing phases."], "structure": {"cell": {"a": 5.179, "b": 8.517, "c": 8.875}, "sites": [["Hf", "8h", 0, 0.1696, 0], ["Ta", "8i", 0, 0, 0.3379], ["Co", "8f", 0.25, 0.25, 0.25]], "relaxed_in": "r²SCAN", "starting_structure": "a calculated one from the Open Quantum Materials Database"}, "values": {"unscreened_plasma_energy_of_free_electrons_eV": 2.75, "least_unscreened_plasma_energy_over_polarisations_eV": 2.37, "polarisation_of_plasmon_and_onset": "along b", "lowest_plasmon_eV": 19.5, "interband_onset_eV": null, "reflectance_percent": {"450 nm": 52, "550 nm": 57, "633 nm": 61, "650 nm": 62}, "permittivity_at_633_nm": {"ε1": -4.7, "ε2": 26}, "interband_ε2": {"0.5 eV": 101, "0.75 eV": 66, "1 eV": 53, "1.25 eV": 41, "1.5 eV": 36, "2 eV": 25, "3 eV": 18, "5 eV": 8.8}, "plasmonic_quality_−ε1/ε2_at_633_nm": 0.18, "colour_CIELAB": {"L*": 80, "a*": 3, "b*": 5, "C*": 6}, "sunlight_absorbed_by_an_opaque_piece_percent": 38, "daylight_through_a_10_nm_film_percent": 21, "width_of_hyperbolic_range_eV": 0.0, "absorption_of_a_small_sphere_in_water_um2_per_um3": {"400 to 700 nm": 13, "700 to 1350 nm": 3.7}, "mean_interband_ε2_from_800_to_2500_nm": 56}, "ground_state": {"method": "r²SCAN", "program": "dft", "energy_above_hull_meV_per_atom": 104, "magnetic_order": "none"}, "notes_on_the_results": {"notes": ["The free electrons' plasma energy is 2.75 eV (2.4 along a, 3.1 along b and 2.7 along c). The plasmon is given for light polarised along b, where the crystal conducts best. That polarisation's ε₁ first rises through zero at 0.37 eV, but with an ε₂ of 119 that is too damped to count as a plasmon. The lowest zero that is sharp, or has little loss, is the plasmon at 19.50 eV.", "For light polarised along b, the ε₂ of the transitions between bands is already over 1 at 0.3 eV, the lowest energy that is looked at, so no onset is given. A clear window, in which it stays under 1 just above the plasmon, is looked for only where the plasmon lies under 5 eV.", "At 633 nm, depending on the polarisation, it reflects 64% along a, 59% along b and 61% along c, a contrast of 5 points.", "The absorption of a small sphere of it in water has no strong, clear peak between 0.5 and 5 eV, but rises to 57 μm² per μm³ by 5 eV. The sphere's plasmon needs ε₁ near −3.5 and a small ε₂.", "From 0.3 eV, the lowest energy that is looked at, to 1.05 eV, ε₁ is negative for one polarisation and positive for another, and that is the widest of several such stretches. But to count as hyperbolic it has to be larger in size than ε₂ in both, and no such range is 0.05 eV wide. Within that stretch it comes nearest at 0.30 eV, where ε is 26 + 131i along a, −29 + 142i along b and −15 + 175i along c."]}, "run_times": {"this_property": ["r²SCAN single point with independent-particle optics (6 atoms, 9×9×9 k-mesh, 117 bands, k·p interpolation between the k-points): 2.1 min on 4 vCPUs (AMD EPYC)."]}}